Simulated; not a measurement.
{"formula": "KY3F10", "space_group": "Fm-3m", "property": "point defect", "of": {"defect": "interstitial F"}, "method": {"name": "r²SCAN supercell at one k-point, searched from several starting structures in PBEsol, relaxed in VASP, given its energies by single points in our DFT code, corrected for its size, and set against HSE06's band edges", "program": "VASP 6.6.1 for the supercells' structures, with our DFT code for their energies, our DFT code for the band edges and the permittivity, and pydefect 0.10.1 for the correction", "known_error": "This sort of defect wasn't checked systematically, but donors' levels deeper than 0.1 eV were 0.4 eV from measured ones on average, and anion vacancies' 0.6 eV; formation energies were 0.5 eV off for Schottky and Frenkel pairs, nearly all in halides, and a like calculation of neutral oxygen vacancies was 0.8 eV off. All those tests but the oxygen vacancies' had VASP's energies for the supercells, and not our DFT code's. The cells weren't relaxed again in our DFT code, which would usually change the energies only slightly. A capture's relaxation and emission peak are more sensitive to that."}, "notes": ["Charges from +1 to −1 were calculated, in a supercell of 112 atoms whose images lie 11.5 Å apart. There, at one mean-value k-point, away from Γ, VASP relaxed eleven defect structures with PBEsol, and then, with r²SCAN, the best at each charge that the defect held. A relaxation stops, often at its first step in the second functional, once it is predicted to gain under 4 meV more in the first or 8 meV in the second, and that gain is counted. One that runs out of steps may have up to 50 meV left. The size correction (after Kumagai and Oba) uses a static permittivity of 9.4.", "The remaining notes are on the crystal's structure and ground state.", "The gap of a halide in r²SCAN is typically 25 to 35% too narrow, by our tests."], "caution": "Some of these results are doubtful; see the notes after them.", "values": {"host_band_gap_eV": 9.16, "stable_charges": [1, 0, -1], "transition_levels": [{"charges": "+1/0", "above_valence_band_eV": 1.11, "below_conduction_band_eV": 8.06}, {"charges": "0/-1", "above_valence_band_eV": 1.73, "below_conduction_band_eV": 7.43}], "formation_energy_with_fermi_level_at_valence_band_top_eV": {"+1": 0.22, "0": 1.33, "-1": 3.06}, "formation_energy_with_fermi_level_in_mid_gap_eV": -1.52, "growth_for_these_energies": {"favours_the_defect": "most", "chemical_potentials_from_elements_at_0_K_eV": {"F": -1.09}, "in_equilibrium_with": ["F₂ gas at 1000 K and 1 bar"]}, "opposite_growth": {"chemical_potentials_from_elements_at_0_K_eV": {"F": -5.99}, "in_equilibrium_with": ["elemental Y", "solid KY₂F₇ from the Materials Project"], "adds_to_formation_energy_eV": 4.9}, "unpaired_electrons": {"+1": 2, "0": 1, "-1": 0}, "capture_of_a_carrier": {"charge_before": 0, "captures": "electron", "zero_phonon_line_eV": 7.43, "relaxation_energy_eV": 2.17, "mean_phonon_energy_meV": 42, "huang_rhys_factor": 52.3, "classical_barrier_to_nonradiative_capture_eV": 3.19, "emission_peak_if_radiative_eV": 5.26, "emission_width_at_300_K_eV": 0.87}}, "structure": {"cell": {"a": 11.54}, "sites": [["K", "8c", 0.25, 0.25, 0.25], ["Y", "24e", 0.2599, 0, 0], ["F", "32f", 0.3879, 0.3879, 0.3879], ["F", "48h", 0, 0.1659, 0.1659]], "relaxed_in": "r²SCAN", "starting_structure": "a measured one from the Crystallography Open Database"}, "ground_state": {"method": "r²SCAN", "program": "our DFT code", "energy_above_hull_meV_per_atom": 0, "magnetic_order": "none"}, "notes_on_the_results": {"notes": ["Aligned by the mean electrostatic potential, HSE06's valence-band top lies 1.06 eV below r²SCAN's, and its conduction-band bottom 0.46 eV above r²SCAN's, whose gap is 7.64 eV with the supercell's settings. Unless it is said below, a deep level stays put while those edges move, so its depth changes by that edge's shift.", "The formation energies and levels are from single points in our DFT code with r²SCAN, at the same k-point, on the structures that VASP relaxed: the perfect cell's and the defect's at charges of +1, 0 and −1. The elements' energies are our DFT code's too, as the chemical potentials are. The structures, the spins, the orbitals that decide which states count and the relaxation that follows a capture are VASP's. So are r²SCAN's own gap and band edges above, and the energy by which the perfect crystal traps a carrier, which therefore compares only roughly with the energies here.", "At a charge of −1, it has 12 F at 2.78 to 2.88 Å and 6 Y at 2.82 to 2.97 Å. At a charge of 0, with one unpaired electron and 82% of the atoms' spin on two F, it has 5 F at 2.14 to 2.58 Å and 2 Y at 2.55 Å. At a charge of +1, with two unpaired electrons and 75% of the atoms' spin on four F, it has 5 F at 2.23 to 2.60 Å and 2 Y at 2.38 to 2.60 Å.", "From its element at 0 K, whatever else that would form, it costs 1.09 eV less.", "At a charge of 0 the defect can capture an electron from the conduction-band bottom, which frees 7.43 eV. The atoms then move, by 4.4 amu^½ Å in mass-weighted distance, and give 2.17 eV to phonons, so the emission peaks at 5.26 eV. Of that relaxation, 0.58 eV is the correction for the cell's size, mostly for the ions' polarisation beyond it. The motion and its forces are only those within the cell. By the forces that set off that motion, the phonons' mean energy is 42 meV, and so the Huang–Rhys factor is 52. That makes the band 0.71 eV wide at half its height in the cold, and 0.87 eV at 300 K. The two states' parabolas cross 3.2 eV up, which is the classical barrier to capture without light. Any error in HSE06's gap passes into these energies. Stiff modes rule the phonons' mean energy, so the Huang–Rhys factor is a lower bound. The electron is taken from its band's edge, though by this method it first traps itself in this crystal, by 1.15 eV, which would lower the zero-phonon line by as much. In our tests in GaN, this method's emission peaks were 0.15 to 0.9 eV too low.", "F₂ is taken as no richer than at 1000 K and 1 bar, and all else is at 0 K. With the Fermi level less than 6.11 eV below the conduction-band bottom its energy is below zero, so it would form until it had pushed the Fermi level back.", "By this method, the last hole at a charge of +1 is bound hardly more deeply, if at all, than one that traps itself in the perfect crystal, which gains 1.94 eV with its self-interaction avoided. So it may belong or pass to the host, and that charge may not be stable. Each charge's spin was chosen at a k-point that splits degenerate levels, and in PBEsol unless another came close there, so a higher one may be the true one. Only its likeliest places were calculated, so a lower one may have been missed. Only the nearest neighbours are listed, so longer bonds may be left out. HSE06 often makes so wide a gap too narrow, by a few tenths of an eV or, in the widest, by over 2 eV, so levels may lie further from one edge or both than is given, and one just inside the true gap may be missed. The edges' error also passes into the formation energies of charged states, and of those with a shallow or localised carrier."]}, "run_times": {"this_property": ["Our DFT code, r²SCAN single point (28 atoms, 3×3×3 k-mesh): 7 s on 4 vCPUs (AMD EPYC).", "Our DFT code, HSE06 single point (28 atoms, 16 k-points): 31 s on 16 vCPUs (AMD EPYC).", "Our DFT code, r²SCAN single point with band energies (28 atoms, 4×4×4 k-mesh, bands at 4 k-points): 10 s on 4 vCPUs (AMD EPYC).", "Our DFT code, r²SCAN DFPT Γ-point phonons, permittivity and Born charges with their ground state (28 atoms, 3×3×3 k-mesh, further k-points of its own for the field's response): 38 s on 16 vCPUs (AMD EPYC).", "pydefect, finite-size charge corrections, 13 runs: 2 to 4 s each on 4 vCPUs, summing to 34 s.", "Our DFT code, r²SCAN single point, 4 runs (1 k-point): from 71 s (113 atoms, charged cell) to 2.8 min (113 atoms, spin-polarised, charged cell) on 4 vCPUs (Intel Xeon), summing to 8.5 min.", "Its runs, timed or not, include those on the perfect crystal, and any on an element, but not those behind its hull of competing phases."]}}